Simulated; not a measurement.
{"formula": "KNdW2O8", "space_group": "C2/m", "property": "surface energy and band edges", "of": {"face": "(1 1 -1)", "termination": "O, with O at 0.42 Å beneath it as cut"}, "method": {"name": "r²SCAN on a slab, with HSE06 for the band edges that are marked so", "program": "our DFT code", "known_error": "In our tests on ten faces, ionisation energies were on average 0.4 eV off in HSE06 and 0.8 in r²SCAN, and up to 1.1 and 1.7 too low (MgO), and seven faces' affinities 0.3 and 0.4 eV off on average, and up to 0.9 and 1.2; the surface energy is untested."}, "notes": ["The cut isn't flat, but goes round some atoms.", "The cut breaks 10.9 K–O (2.84 to 2.86 Å) and 7.3 Nd–O (2.43 to 2.46 Å) bonds per nm², for the two new faces together.", "The band edges leave out the 4f levels of Nd, which may really lie in the gap and set the ionisation energy or the affinity.", "The slab is bare and stoichiometric. A learned potential (PET-OMat) chose its cut and starting positions, from which r²SCAN relaxed it, with its middle held. A reconstruction may have been missed.", "The values leave out spin–orbit coupling.", "The remaining notes are on the crystal's structure and ground state.", "Nd is calculated as trivalent, with its 4f electrons held in the core, so their moment and levels are left out. Its PAW file is pslibrary's, regenerated with an added f projector that was set by agreement with VASP.", "The gap in r²SCAN is usually too narrow, but the 4f levels that are left out, above all Pr's and Tb's, can really lie inside a wide gap, and make the real one narrower still.", "The ground state's values with spin–orbit coupling are our DFT code's without it, plus the changes that VASP finds in r²SCAN, since our DFT code can't add it with our PAW files that hold 4f electrons in the core."], "values": {"surface_energy_J_per_m2": 0.64, "ionisation_energy_eV": 7.42, "electron_affinity_eV": 3.32, "ionisation_energy_hse06_eV": 8.21, "electron_affinity_hse06_eV": 3.03, "gap_at_face_eV": 4.1, "tensile_surface_stress_averaged_over_directions_N_per_m": 1.3, "outer_atoms_move_out_from_slab_middle_A": {"O": 0.14}}, "structure": {"cell": {"a": 10.217, "b": 10.813, "c": 7.51, "beta": 126.16}, "sites": [["K", "4i", 0.1885, 0, 0.5253], ["Nd", "4g", 0, 0.1957, 0], ["W", "4h", 0, 0.3352, 0.5], ["W", "4i", 0.2996, 0, 0.0558], ["O", "4i", 0.0768, 0, 0.896], ["O", "4i", 0.4846, 0, 0.6584], ["O", "8j", 0.0453, 0.2359, 0.3553], ["O", "8j", 0.1695, 0.373, 0.0659], ["O", "8j", 0.2185, 0.3742, 0.736]], "relaxed_in": "r²SCAN", "starting_structure": "a measured one from the Crystallography Open Database", "slab": {"atoms": 72, "thickness_A": 18.3, "surface_cell": {"a": 7.44, "b": 8.15, "gamma": 115.2}}}, "ground_state": {"method": "r²SCAN", "program": "our DFT code", "energy_above_hull_meV_per_atom": 0, "magnetic_order_without_4f_moments": "none"}, "notes_on_the_results": {"notes": ["Another cut of this face gives 0.7 J/m²."]}, "run_times": {"this_property": ["The learned potential PET-OMat, first guess at the structure, which DFT may not use (24 atoms): 9 s on 4 vCPUs (Intel Xeon).", "The learned potential PET-OMat, screening and relaxations of candidate slabs, 3 runs (at most 128 atoms): from 2.4 min (1 face) to 14 min (15 faces) on 16 vCPUs (AMD EPYC), summing to 19 min.", "Our DFT code, r²SCAN relaxation in a fixed cell, 8 runs (cell with vacuum): from 20 s (48 atoms, 6 k-points, 7 steps) to 58 s (72 atoms, 9 k-points, 7 steps) on 16 vCPUs, summing to 4.6 min.", "Our DFT code, r²SCAN single point, 11 runs (cell with vacuum): from 10 s (48 atoms, 4 k-points) to 57 s (72 atoms, 9 k-points) on 16 vCPUs, summing to 4.0 min.", "Our DFT code, r²SCAN single point, 4 runs: from 22 s (24 atoms, 36 k-points) to 43 s (48 atoms, 4 k-points, cell with vacuum) on 4 vCPUs, summing to 1.9 min.", "Our DFT code, r²SCAN single point with band energies, 4 runs (72 atoms, 9 k-points, bands at 20 k-points, cell with vacuum): 43 to 95 s each on 16 vCPUs, summing to 4.6 min.", "Our DFT code, r²SCAN single point with band energies, 2 runs (24 atoms, bands at 1 k-point): 9 s (16 k-points) and 15 s (3×3×3 k-mesh) on 4 vCPUs.", "Our DFT code, HSE06 single point with band energies (24 atoms, 16 k-points, bands at 6 k-points): 2.9 min on 16 vCPUs (Intel Xeon).", "Our DFT code, HSE06 single point, 4 runs (48 atoms, 4 k-points, cell with vacuum): 7.6 to 11 min each on 16 vCPUs (AMD EPYC), summing to 40 min.", "Together these used 20 vCPU-hours.", "These runs were for 4 cuts of its faces together."]}}